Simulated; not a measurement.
{"series": "Be on Y's site in different crystals", "what_changes": "the host, in order of its band gap", "about": "These values are gathered from the members' own records, and the series may have further members that aren't given here. A pair of members is compared in the methods that have both. The methods disagree on it if two put it in opposite orders, each by more than any stated margin, and it's otherwise too close to tell if one is within that margin. Signs are counted likewise. A percentage is null where the mean size is within the margin. Agreement between methods doesn't show that they're right.", "quantities": [{"quantity": "the donor level, at which it stops being positive, in eV below the conduction-band bottom", "methods_and_checks": ["Each member is one guest atom in a supercell at one k-point, corrected for the cell's size, and usually by a larger cell in r²SCAN, which in narrow gaps has four. With VASP its structures were searched for in PBEsol and relaxed in r²SCAN, with rVV10 where that is named. The hybrids HSE06 and DD-RSH-CAM, in our DFT code, start mainly from those and from each other's, and r²SCAN's levels are set against HSE06's band edges, so the three aren't independent. Spin–orbit coupling is left out. Where an element has several sites, members may be on different ones. A value that isn't settled is left out, and the members' own records have further doubts. On 104 measured levels r²SCAN was 14% of the gap off on average, which passed our mark. It missed on 3d metals on a site and in Ge. On 105 measured levels HSE06 was 13% of the gap off on average, which passed our mark. It missed on 3d metals on a site, on interstitials and in Ge. On 98 measured levels DD-RSH-CAM was 16% of the gap off on average, which passed our mark. It missed on 3d metals on a site, on interstitials, in Ge, on single acceptors, on interstitial hydrogen and on 3d metals. The tests of the method as it's run here weren't blind: the calculation, and our rules for which values count, were refined after results on those cases had been seen, though nothing was fitted to them. In earlier blind tests against measurement, all three passed our mark on hydrogen and missed it on single donors, and r²SCAN passed it on 3d metals and missed it on single acceptors. A level in the gap is never negative, so the tally of signs says nothing here."], "members": [{"member": "YAl3N4 (Cm)", "note": "It is (+1/−1) in HSE06 and DD-RSH-CAM.", "r²SCAN": 2.22, "HSE06": 2.19, "DD-RSH-CAM": 2.3}, {"member": "YOF (R-3m)", "note": "It is (+1/−1) in each method.", "r²SCAN": 5.2, "HSE06": 5.03, "DD-RSH-CAM": 5.62}], "agreement": {"margin": 0.05, "all methods": {"on_each_member's_sign": {"agree": 2, "disagree": 0}, "on_each_pair's_order": {"agree": 1, "disagree": 0}}, "HSE06 against r²SCAN": {"on_each_member's_sign": {"agree": 2, "disagree": 0}, "on_each_pair's_order": {"agree": 1, "disagree": 0}, "mean_difference": -0.1, "mean_absolute_difference_as_percent_of_the_mean_size": 2.7, "mean_absolute_difference_in_changes_between_members_as_percent_of_their_mean_size": 4.7}, "DD-RSH-CAM against r²SCAN": {"on_each_member's_sign": {"agree": 2, "disagree": 0}, "on_each_pair's_order": {"agree": 1, "disagree": 0}, "mean_difference": 0.25, "mean_absolute_difference_as_percent_of_the_mean_size": 6.7, "mean_absolute_difference_in_changes_between_members_as_percent_of_their_mean_size": 11.4}}}, {"quantity": "the acceptor level, at which it turns negative, in eV above the valence-band top", "methods_and_checks": ["Each member is one guest atom in a supercell at one k-point, corrected for the cell's size, and usually by a larger cell in r²SCAN, which in narrow gaps has four. With VASP its structures were searched for in PBEsol and relaxed in r²SCAN, with rVV10 where that is named. The hybrids HSE06 and DD-RSH-CAM, in our DFT code, start mainly from those and from each other's, and r²SCAN's levels are set against HSE06's band edges, so the three aren't independent. Spin–orbit coupling is left out. Where an element has several sites, members may be on different ones. A value that isn't settled is left out, and the members' own records have further doubts. On 104 measured levels r²SCAN was 14% of the gap off on average, which passed our mark. It missed on 3d metals on a site and in Ge. On 105 measured levels HSE06 was 13% of the gap off on average, which passed our mark. It missed on 3d metals on a site, on interstitials and in Ge. On 98 measured levels DD-RSH-CAM was 16% of the gap off on average, which passed our mark. It missed on 3d metals on a site, on interstitials, in Ge, on single acceptors, on interstitial hydrogen and on 3d metals. The tests of the method as it's run here weren't blind: the calculation, and our rules for which values count, were refined after results on those cases had been seen, though nothing was fitted to them. In earlier blind tests against measurement, all three passed our mark on hydrogen and missed it on single donors, and r²SCAN passed it on 3d metals and missed it on single acceptors. A level in the gap is never negative, so the tally of signs says nothing here."], "members": [{"member": "YAl3N4 (Cm)", "note": "It is (+1/−1) in HSE06 and DD-RSH-CAM.", "r²SCAN": 1.58, "HSE06": 1.54, "DD-RSH-CAM": 1.95}, {"member": "Y2O3 (Ia-3)", "note": "It rests on a trapped carrier's orbital in r²SCAN. It isn't settled in HSE06. In DD-RSH-CAM a state came from a start with a further trapped hole, which r²SCAN wasn't given.", "r²SCAN": 1.53, "DD-RSH-CAM": 2.55}, {"member": "Y3Al5O12 (Ia-3d)", "note": "It rests on a trapped carrier's orbital in r²SCAN. In HSE06 and DD-RSH-CAM a state came from a start with a further trapped hole, which r²SCAN wasn't given.", "r²SCAN": 2.0, "HSE06": 1.31, "DD-RSH-CAM": 2.75}, {"member": "YOF (R-3m)", "note": "It is (+1/−1) in each method.", "r²SCAN": 1.44, "HSE06": 1.61, "DD-RSH-CAM": 2.91}], "agreement": {"margin": 0.05, "all methods": {"on_each_member's_sign": {"agree": 4, "disagree": 0}, "on_each_pair's_order": {"agree": 1, "disagree": 4, "too_close_to_tell": 1}}, "DD-RSH-CAM against r²SCAN": {"on_each_member's_sign": {"agree": 4, "disagree": 0}, "on_each_pair's_order": {"agree": 2, "disagree": 3, "too_close_to_tell": 1}, "mean_difference": 0.902, "mean_absolute_difference_as_percent_of_the_mean_size": 55.1, "mean_absolute_difference_in_changes_between_members_as_percent_of_their_mean_size": 206.4}, "HSE06 against r²SCAN": {"on_each_member's_sign": {"agree": 3, "disagree": 0}, "on_each_pair's_order": {"agree": 0, "disagree": 3}, "mean_difference": -0.187, "mean_absolute_difference_as_percent_of_the_mean_size": 17.9, "mean_absolute_difference_in_changes_between_members_as_percent_of_their_mean_size": 153.6}}}, {"quantity": "formation energy from the elements at 0 K, with the Fermi level in mid-gap, in eV", "methods_and_checks": ["The guest comes from its element at 0 K, and any atom that it replaces returns to its own, so no compound limits their chemical potentials. The Fermi level is in the middle of HSE06's gap, and each method has its own lowest charge there. The elements have r²SCAN's structures and magnetic orders in each method, but for weak moments and moves worth under 0.05 eV, and any change that r²SCAN found in a larger supercell is added in each. Unless it's noted otherwise, the r²SCAN and rev-vdW-DF2 values are VASP's, shifted by our DFT code's difference from it on single points in r²SCAN. The HSE06 value comes from the same code and supercells as its levels, with no dispersion forces. The rev-vdW-DF2 value comes from single points in VASP on r²SCAN's structures and spins, at each charge within 0.5 eV of the lowest in r²SCAN. HSE06's and rev-vdW-DF2's formation energies haven't been checked against measurements."], "members": [{"member": "YAl3N4 (Cm)", "note": "HSE06's value rests on elemental Y, and a hybrid is poorly suited to a metal with partly filled d bands.", "r²SCAN": 0.91, "HSE06": 0.95, "rev-vdW-DF2": 0.57}, {"member": "Y2O3 (Ia-3)", "note": "HSE06's value rests on elemental Y, and a hybrid is poorly suited to a metal with partly filled d bands. In DD-RSH-CAM a state came from a start with a further trapped hole, which r²SCAN wasn't given.", "r²SCAN": 5.5, "HSE06": 5.4, "rev-vdW-DF2": 5.15}, {"member": "Y3Al5O12 (Ia-3d)", "note": "HSE06's value rests on elemental Y, and a hybrid is poorly suited to a metal with partly filled d bands. In HSE06 and DD-RSH-CAM a state came from a start with a further trapped hole, which r²SCAN wasn't given.", "r²SCAN": 5.98, "HSE06": 5.8, "rev-vdW-DF2": 5.68}, {"member": "YOF (R-3m)", "note": "HSE06's value rests on elemental Y, and a hybrid is poorly suited to a metal with partly filled d bands.", "r²SCAN": 5.34, "HSE06": 5.18, "rev-vdW-DF2": 4.97}], "agreement": {"margin": 0.1, "all methods": {"on_each_member's_sign": {"agree": 4, "disagree": 0}, "on_each_pair's_order": {"agree": 6, "disagree": 0}}, "HSE06 against r²SCAN": {"on_each_member's_sign": {"agree": 4, "disagree": 0}, "on_each_pair's_order": {"agree": 6, "disagree": 0}, "mean_difference": -0.1, "mean_absolute_difference_as_percent_of_the_mean_size": 2.7, "mean_absolute_difference_in_changes_between_members_as_percent_of_their_mean_size": 4.7}, "rev-vdW-DF2 against r²SCAN": {"on_each_member's_sign": {"agree": 4, "disagree": 0}, "on_each_pair's_order": {"agree": 6, "disagree": 0}, "mean_difference": -0.34, "mean_absolute_difference_as_percent_of_the_mean_size": 7.7, "mean_absolute_difference_in_changes_between_members_as_percent_of_their_mean_size": 1.4}}}]}